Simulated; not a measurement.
{"formula": "NaBaScCl6", "space_group": "P-31c", "property": "Bader charges", "method": {"name": "r²SCAN+rVV10, with Bader's analysis of the density", "program": "our DFT code", "known_error": "In our tests on over 100 crystals, our DFT code's and VASP's mean charges of an element differed by 0.01 e in the median, and by about 0.3 e at most, in perchlorates, where our DFT code's match a calculation with all the electrons."}, "notes": ["A Bader charge is not an oxidation state: in a salt it's usually smaller, and in an alloy it also counts how the atoms share the space.", "Our own script averages the atoms' charges, and gives any maximum of the density on a bond between two like atoms of a non-metal or metalloid to those atoms.", "The remaining notes are on the crystal's structure and ground state.", "The gap of a halide in r²SCAN+rVV10 is typically 25 to 35% too narrow, by our tests."], "values": {"mean_charges_e": {"Na": 0.88, "Ba": 1.66, "Sc": 2.04, "Cl": -0.76}, "mean_basin_volumes_Å3": {"Na": 8.8, "Ba": 28.2, "Sc": 9.6, "Cl": 34.8}}, "structure": {"cell": {"a": 6.846, "c": 12.788}, "sites": [["Na", "2c", "1/3", "2/3", 0.25], ["Ba", "2b", 0, 0, 0], ["Sc", "2d", "2/3", "1/3", 0.25], ["Cl", "12i", 0.0271, 0.3805, 0.6368]], "relaxed_in": "r²SCAN+rVV10", "starting_structure": "a calculated one from the Alexandria database"}, "ground_state": {"method": "r²SCAN+rVV10", "program": "our DFT code", "energy_above_hull_meV_per_atom": 38, "magnetic_order": "none"}, "run_times": {"this_property": ["Our DFT code, r²SCAN+rVV10 single point with Bader charges (18 atoms, 75 k-points): 42 s on 4 vCPUs (Intel Xeon)."]}}